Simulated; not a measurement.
{"formula": "Sn(IO3)4", "space_group": "P-1", "property": "point defect", "of": {"defect": "Al on Sn's site"}, "method": {"name": "DD-RSH-CAM supercell at one k-point, with the atoms held where r²SCAN+rVV10 left them after a search in PBEsol, and corrected for its size", "program": "VASP 6.6.1, with our DFT code for the band gap and the permittivities, and pydefect 0.10.1 for the correction", "known_error": "Four deep acceptors' levels were 0.4 to 1.2 eV deeper than measured."}, "notes": ["Charges from +3 to −1 were calculated, in a supercell of 68 atoms whose images lie 10.3 Å apart. There, at one mean-value k-point, away from Γ, VASP relaxed 15 defect structures with PBEsol, and then, with r²SCAN+rVV10, the best at each charge that the defect held. A relaxation stops, often at its first step in the second functional, once it is predicted to gain under 4 meV more in the first or 8 meV in the second, and that gain is counted. One that runs out of steps may have up to 50 meV left. The size correction (after Kumagai and Oba) uses a static permittivity of 8.3 to 13.5 by axis.", "VASP then ran DD-RSH-CAM on four of the defect's structures and on the perfect cell, with the atoms held. Those are the states that were stable in r²SCAN or might become so, and the hybrid hasn't tested any other charge. The valence-band top is the perfect cell's highest level, moved by r²SCAN's step from its k-point to the true top, and the gap of 5.5 eV is DD-RSH-CAM's by our DFT code. These values leave out spin–orbit coupling, which narrows the ground state's gap by 0.04 eV. DD-RSH-CAM's share of exact exchange falls from 100% at short range to 24% at long range, which is the inverse of the crystal's electronic permittivity, and is half way between at 0.4 Å.", "Only the nearest neighbours are listed, so longer bonds may be left out.", "In our tests on nine oxides of Zn, Cd or main-group metals, DD-RSH-CAM's gap was always wider than the measured one, by 0.7 eV on average. So this gap may be too wide, and levels may lie nearer one edge or both than is given.", "The remaining notes are on the crystal's structure and ground state.", "The gap in r²SCAN+rVV10 is typically 20 to 30% too narrow, by our tests."], "caution": "Some of these results are doubtful; see the notes after them.", "structure": {"cell": {"a": 5.054, "b": 6.196, "c": 8.338, "alpha": 88.43, "beta": 88.81, "gamma": 89.26}, "sites": [["Sn", "1a", 0, 0, 0], ["I", "2i", 0.0142, 0.2946, 0.6544], ["I", "2i", 0.4969, 0.2293, 0.2598], ["O", "2i", 0.1435, 0.2515, 0.8605], ["O", "2i", 0.1585, 0.563, 0.6209], ["O", "2i", 0.2143, 0.0563, 0.2], ["O", "2i", 0.2672, 0.1377, 0.5533], ["O", "2i", 0.3057, 0.7996, 0.9261], ["O", "2i", 0.3479, 0.4818, 0.2094]], "relaxed_in": "r²SCAN+rVV10", "starting_structure": "a measured one from the Crystallography Open Database"}, "values": {"host_band_gap_eV": 5.47, "stable_charges": null, "transition_levels": [{"charges": "+2/-1", "above_valence_band_eV": null, "below_conduction_band_eV": null}]}, "ground_state": {"method": "r²SCAN+rVV10", "program": "our DFT code", "energy_above_hull_meV_per_atom": 4, "magnetic_order": "none"}, "notes_on_the_results": {"notes": ["The study in r²SCAN has these doubts. The closed shell at a charge of +1 came out unstable beside a stable open one, from whose structure it wasn't started. So a lower form or spin of it may have been missed, and its energy and levels aren't settled. By this method a hole also traps itself in the perfect crystal, by 0.45 eV, so no more than the rest of its depth binds it to the defect. The hybrid ran only on its structures, so a level beside a charge of +1 isn't settled here either.", "As the Fermi level rises through the gap, the defect's charge seems to go from +2 to −1. (+2/−1) isn't settled, and came out 1.35 eV above the valence-band top and 4.11 eV below the conduction-band bottom. It takes more than one electron at once (negative U), and there the charge +1 lies 0.54 eV higher and 0 lies 0.11 eV higher.", "Counting from the valence-band top, the study from r²SCAN+rVV10's energies, in HSE06's gap of 4.2 eV, has (+2/0) unsettled at 0.36 eV; (0/−1) at 0.85 eV. That puts (0/−1) 3.36 eV below HSE06's conduction-band bottom. That study's energy at a charge of 0 isn't plain r²SCAN's, whose self-interaction tends to spread a carrier. The trapped hole's energy is taken from its orbital, as calculated in the same structure without that carrier. Not all of that study's levels are settled.", "At a charge of −1, it has 6 O at 1.90 to 1.93 Å, where Sn had 6 O at 2.05 Å. At a charge of +2, with one unpaired electron and 95% of the atoms' spin on two O, it has 6 O at 1.82 to 2.00 Å, where Sn had 6 O at 2.05 Å, and lies 0.4 Å off the site, and 2 O atoms have moved 0.7 Å off their sites, and two O have formed a bond of 1.38 Å.", "At a charge of +2, DD-RSH-CAM leaves a force of 3.5 eV/Å, net of any in the perfect cell, on an atom, so that state might gain up to some tenths of an eV by relaxing. With self-interaction taken out, the study in r²SCAN traps a hole 0.85 eV from the valence-band top, at a charge of 0. Methods can differ by half an eV or more on such a carrier, even on one structure."]}, "run_times": {"this_property": ["Our DFT code, r²SCAN DFPT permittivity and Born charges with their ground state (17 atoms, 36 k-points, further k-points of its own for the field's response): 21 s on 16 vCPUs (AMD EPYC).", "Our DFT code, RPA@r²SCAN dielectric matrix at one q-point with its ground state (17 atoms, 2 k-points, 1,089 empty bands, 150 eV screening cutoff): 13 s on 16 vCPUs (AMD EPYC).", "Our DFT code, DD-RSH-CAM single point (17 atoms, 24 k-points): 83 s on 16 vCPUs (Intel Xeon).", "Our DFT code, DD-RSH-CAM's screened stand-in single point with band energies (17 atoms, 24 k-points, bands at 5 k-points): 3.0 min on 16 vCPUs (Intel Xeon).", "Our DFT code, r²SCAN single point (17 atoms, 36 k-points): 15 s on 4 vCPUs (AMD EPYC).", "Our DFT code, r²SCAN single point (17 atoms, 144 k-points): 12 s on 16 vCPUs (AMD EPYC).", "Our DFT code, r²SCAN single point with band energies, 3 runs (17 atoms, 36 k-points): from 8 s (bands at 30 k-points) to 17 s (bands at 131 k-points) on 16 vCPUs (AMD EPYC), summing to 35 s.", "Our DFT code, HSE06 single point with band energies (17 atoms, 24 k-points, bands at 5 k-points): 77 s on 16 vCPUs (AMD EPYC).", "Our DFT code, r²SCAN single point with band energies (17 atoms, 72 k-points, bands at 4 k-points): 8 s on 16 vCPUs (AMD EPYC).", "Our DFT code, r²SCAN DFPT Γ-point phonons, permittivity and Born charges with their ground state (17 atoms, 36 k-points, further k-points of its own for the field's response): 36 s on 16 vCPUs (AMD EPYC).", "pydefect, finite-size charge corrections, 25 runs: 2 to 3 s each on 4 vCPUs, summing to 54 s.", "Its runs, timed or not, include those on the perfect crystal, and the semilocal search for the defect's structures."]}}